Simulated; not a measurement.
{"formula": "TaMoCo", "space_group": "Ima2", "property": "magnetic ground state among collinear orders", "method": {"name": "r²SCAN", "program": "dft", "known_error": "On metals of V to Ni other than oxides and halides in our tests, it told rightly whether a magnet has a net moment or is an antiferromagnet in 82 of 96, made strong magnets' net moments 14% too large on average, and gave moments to 13 of 22 that have no magnetic order. Its competing phases and elements may have used any of our builds. Put on one zero, their energies agreed within 0.13 meV per atom in nine of ten, but about one magnetic run in fifty ended in another state."}, "notes": ["The values leave out spin–orbit coupling.", "r²SCAN puts the magnetic metals Cr, Fe and Co too low in energy beside many of their compounds, so one that has been made can seem unstable, most of all where that element is among its competing phases."], "values": {"magnetic_order": "none", "kind_of_order_is_decided_in_this_method": true, "net_moment_μB_per_formula_unit": 0.0}, "structure": {"cell": {"a": 4.855, "b": 5.998, "c": 6.005}, "sites": [["Ta", "4b", 0.25, 0.1589, 0], ["Mo", "4b", 0.25, 0.6609, 0.1809], ["Co", "4a", 0, 0, 0.3419]], "relaxed_in": "r²SCAN", "starting_structure": "a calculated one from the Alexandria database"}, "ground_state": {"method": "r²SCAN", "program": "dft", "energy_above_hull_meV_per_atom": 108}, "notes_on_the_results": {"notes": ["No lower state came from starting with parallel or opposed spins."]}}